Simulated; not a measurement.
{"formula": "SrAg2SiSe4", "space_group": "I222", "property": "Pockels effect", "method": {"name": "r²SCAN perturbation theory for χ⁽²⁾, the Raman tensors and the Born charges, and r²SCAN+rVV10 finite displacements for the vibrations at Γ, in a clamped cell at 0 K and at low optical frequency", "program": "The DFT code, with our own scripts for combining those by Veithen, Gonze and Ghosez's formula", "known_error": "In our tests on three crystals whose gaps in r²SCAN are under 1.5 eV, CdSe's r was 0.9 times the measured one, GaAs's 1.4 times, and CuCl's had the wrong sign."}, "notes": ["r is in Voigt's notation, with x, y and z along a, b and c. Symmetry gives the entries that aren't listed, and all change sign in the inverted crystal.", "Each largest value is over all polarisations of the light and directions of the field. The field's sense, which isn't given, is the one that makes r positive, and its parts' signs follow that.", "A field E changes the refractive index n by −n³rE/2.", "The remaining notes are on the crystal's structure and ground state.", "r²SCAN+rVV10 puts Cu's and Ag's filled d levels too high, so such a compound's gap is typically 0.6 to 1.1 eV too narrow, and can close."], "values": {"largest_r_pm_per_V": 2.39, "largest_n3r_pm_per_V": 41.9, "largest_n3r_over_the_permittivity_along_the_field_pm_per_V": 3.03, "of_the_largest_r": {"light_polarised": "at θ = 45° from z and φ = 0° from x", "field": "along b", "electrons_part_pm_per_V": 0.33, "ions_part_pm_per_V": 2.06, "clamped_permittivity_along_the_field": 14.6, "vibrations_that_give_most": [{"frequency_cm-1": 82, "part_pm_per_V": 1.35, "kinetic_energy": "38% on Sr, 31% on Ag and 28% on Se"}, {"frequency_cm-1": 40, "part_pm_per_V": 0.38, "kinetic_energy": "43% on Se, 36% on Ag and 20% on Sr"}, {"frequency_cm-1": 199, "part_pm_per_V": 0.29, "kinetic_energy": "65% on Se and 32% on Ag"}]}, "of_the_largest_n3r_over_the_permittivity": {"light_polarised": "at θ = 56° from z and φ = 35° from x", "field": "at θ = 53° from z and φ = 56° from x", "refractive_index": 2.616, "r_pm_per_V": 2.18, "electrons_part_pm_per_V": 0.36, "ions_part_pm_per_V": 1.81, "clamped_permittivity_along_the_field": 12.9, "vibrations_that_give_most": [{"frequency_cm-1": 82, "part_pm_per_V": 0.68, "kinetic_energy": "38% on Sr, 31% on Ag and 28% on Se"}, {"frequency_cm-1": 62, "part_pm_per_V": 0.41, "kinetic_energy": "76% on Ag and 15% on Se"}]}, "r_pm_per_V": {"r52": 2.39, "r41": 1.85, "r63": 1.36}, "electrons_parts_pm_per_V": {"r52": 0.33, "r41": 0.35, "r63": 0.29}, "ions_parts_pm_per_V": {"r52": 2.06, "r41": 1.5, "r63": 1.07}, "refractive_indices_for_light_polarised": {"along a": 2.737, "along b": 2.638, "along c": 2.456}}, "structure": {"cell": {"a": 7.057, "b": 7.105, "c": 7.842}, "sites": [["Ag", "4i", 0, 0, 0.3091], ["Sr", "2b", 0.5, 0, 0], ["Si", "2d", 0, 0.5, 0], ["Se", "8k", 0.1868, 0.3097, 0.1624]], "relaxed_in": "r²SCAN+rVV10", "starting_structure": "a calculated one, made by putting other elements into a structure from the Materials Project or the Crystallography Open Database and relaxing it with the learned potential PET-OMat"}, "ground_state": {"method": "r²SCAN+rVV10", "program": "dft", "energy_above_hull_meV_per_atom": 0, "magnetic_order": "none"}, "notes_on_the_results": {"notes": ["The electrons' response keeps r²SCAN's own gap, which is about 0.5 eV on its k-mesh, though a mesh can miss the band edges. The cell is clamped, as above its acoustic resonances, so the part that a piezoelectric strain adds is left out.", "The product n³r is largest for about the same light and field as r."]}, "run_times": {"this_property": ["r²SCAN DFPT Raman tensors and χ⁽²⁾ with their ground state (8 atoms, 4×4×4 k-mesh, 9×9×9 k-mesh for the density and further k-points of its own for the field's response): 8.0 min on 16 vCPUs (AMD EPYC).", "r²SCAN+rVV10 finite-difference Γ-point phonons with their ground state (8 atoms, 108 k-points): 57 s on 16 vCPUs (AMD EPYC).", "r²SCAN DFPT permittivity and Born charges with their ground state (8 atoms, 108 k-points, 500-point k-mesh for the density and further k-points of its own for the field's response): 49 s on 16 vCPUs (AMD EPYC).", "Together these used 2.6 vCPU-hours."]}}